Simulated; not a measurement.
{"formula": "Ta2Mn3Ni", "space_group": "R-3m", "property": "magnetocrystalline anisotropy and orbital moments", "method": {"name": "r²SCAN with spin–orbit coupling, in the projected form, by second variation, summed by tetrahedra, without the spins' canting", "program": "dft", "known_error": "On 20 ferromagnetic metals in our tests, given their measured structures and orders, it had the measured easy direction for 16 and the anisotropy constant within a factor of two for 10, but another order can reverse its sign. r²SCAN has no unique form for spins that can tilt. On 60 random magnets with small cells, in the DFT code but with smearing, older PAW data and coarser k-meshes, the spin–orbit part in its multicollinear form, which we trust less, differed from the projected form's by a median of 21%, and had the other sign for 6."}, "notes": ["With so heavy an element, second variation can be a third off a self-consistent result.", "The anisotropy is for 0 K, and includes the dipolar energy. We haven't tested the orbital moments against measurements.", "The remaining notes are on the crystal's structure and ground state.", "r²SCAN can give a metal moments that are too large, or that the real one lacks, and can choose the wrong order."], "caution": "The crystal's structure or ground state is in some doubt; see the notes after the results.", "structure": {"cell": {"a": 4.931, "c": 11.923}, "sites": [["Ta", "6c", 0, 0, 0.3758], ["Mn", "9d", 0.5, 0, 0.5], ["Ni", "3a", 0, 0, 0]], "relaxed_in": "r²SCAN", "starting_structure": "a calculated one from the Alexandria database"}, "values": {"anisotropy_constant_MJ_per_m3": 9.6, "anisotropy_energy_meV_per_magnetic_atom": 1.7, "easy_axis": "[0.06 −0.06 1]", "hard_axis": "[110]", "direction_is_clear_of_the_k_point_error": true, "orbital_moments_μB": {"spins along [0.06 −0.06 1]": {"Ta": -0.006, "Mn": -0.007}, "spins along [1 −1 −0.03]": {"Ta": 0.001, "Mn": 0.006}}}, "ground_state": {"method": "r²SCAN", "program": "dft", "energy_above_hull_meV_per_atom": 63, "magnetic_order": "antiferromagnetic"}, "notes_on_the_results": {"notes": ["In the calculated order, spins are opposed in 2/3 of the Mn–Mn pairs at 2.47 Å. The real crystal's pattern can be another.", "Spin–orbit coupling is added to the collinear state by second variation. In r²SCAN the spin moments within atomic spheres are Ta ±0.07; Mn ±2.95 and ±2.80 μB.", "The easiest direction is [0.06 −0.06 1]. Spins along [1 −1 −0.03] cost 1.67 meV per magnetic atom more, and along [110], the hardest, 1.76. The barrier between the first two is K = 9.60 MJ/m³, to within about 0.25 from the k-points and how they are summed. The order has less symmetry than the crystal, and these directions are for one of its domains.", "In meV per magnetic atom, the energy along [1 −1 −0.03] less that along [0.06 −0.06 1] is made of +1.51 from spin–orbit coupling in second variation with smearing, +0.09 from removing the smearing and +0.07 from the dipolar fields between the atoms (without a sample's shape). Half the change in each element's spin–orbit energy is Ta +1.44, Mn +0.21, Ni −0.18. That splits what two elements cause together equally between them, and would add up to the first part if second order were exact.", "Orbital moments are means over a site's atoms, projected on orthogonalised (Löwdin) atomic orbitals, in second variation, and positive where parallel to the atom's spin.", "The dipolar part is summed over the spin density of the run without spin–orbit coupling. It leaves out each atom's field on itself, taking an atom to be all the points that lie nearest to it.", "In its projected form, r²SCAN sees the spin density only along the direction that is being tested, so a tilt of the spins away from that direction has no exchange field. Symmetry lets the spins cant when they lie along some of these directions. The projected form leaves out the energy of that canting, which can exceed the whole anisotropy, and reverse its sign.", "The finest k-mesh has 2,048 points. The directions' energies are summed on it by tetrahedra, which have no smearing but converge more slowly with the k-mesh. The density, the spin and orbital moments and the elements' shares have a Gaussian smearing of 0.1 eV. The PAW data and the cutoff, of 528 eV, are the defaults of the DFT code.", "The remaining notes are on the crystal's structure and ground state.", "A non-collinear magnetic order, of which none was calculated, is likely to be lower.", "In its magnetic order, a distortion strains the crystal by up to 1.7%, which is averaged out in the structure that is given."]}, "run_times": {"this_property": ["r²SCAN single point (12 atoms, 256 k-points, spin-polarised): 48 s on 8 vCPUs (Intel Xeon).", "NumPy and SciPy, dipolar sum over the spin density: 5 s on 8 vCPUs (Intel Xeon).", "r²SCAN single point with force-theorem magnetic anisotropy, continued from the converged state (12 atoms, 256 k-points, 2,048-point k-mesh for the non-self-consistent bands, spin-polarised): 8.8 min on 8 vCPUs (Intel Xeon).", "Together these used 77 vCPU-minutes."]}}